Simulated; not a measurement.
{"formula": "DyAl3", "space_group": "P6_3/mmc", "property": "optical response and colour of a metal", "method": {"name": "r²SCAN", "program": "our DFT code", "known_error": "In our tests on 21 metals, its reflectance near 633 nm missed the measured one by 4 percentage points in the median, but by 19 to 28 in copper, TiN and AuAl₂, and in an earlier test by 38 in VN."}, "notes": ["The spectrum is that of independent particles, without local fields or spin–orbit coupling. The free electrons' damping isn't calculated, but taken as 0.1 eV. The transitions between bands are smeared by 0.1 eV, and their lifetimes, which would smooth peaks and dips, are left out.", "A reflectance is a flat surface's at normal incidence, and the colour is that of its mirror reflection in daylight. They and ε are means over polarisations. The film is free-standing and has that mean ε, and the sunlight is AM1.5G. The sphere is far smaller than the wavelength, and a value for a range is a mean over photon energy.", "The 4f electrons of Dy are held in the core, so every transition from or to them is missing.", "The lowest plasmon is taken as the first energy at which ε₁ rises through zero with an ε₂ under 2, or under 5 if that zero is sharp. The strongest peak of energy loss can lie far higher. Over 8 eV ε₁ often grazes zero, so the plasmon can be many eV wide, and another zero could have counted. Its energy hasn't been tested against measurement.", "The remaining notes are on the crystal's structure and ground state.", "Dy is calculated as trivalent, with its 4f electrons held in the core, so their moment and levels are left out. Its PAW file is pslibrary's, regenerated with an added f projector that was set by agreement with VASP."], "values": {"unscreened_plasma_energy_of_free_electrons_eV": 4.48, "least_unscreened_plasma_energy_over_polarisations_eV": 4.26, "polarisation_of_plasmon_and_onset": "along c", "lowest_plasmon_eV": 15.13, "interband_onset_eV": null, "reflectance_percent": {"450 nm": 60, "550 nm": 59, "633 nm": 59, "650 nm": 59}, "permittivity_at_633_nm": {"ε1": 0.9, "ε2": 30}, "interband_ε2": {"0.5 eV": 50, "0.75 eV": 45, "1 eV": 41, "1.25 eV": 35, "1.5 eV": 31, "2 eV": 30, "3 eV": 22, "5 eV": 7.8}, "colour_CIELAB": {"L*": 82, "a*": 0, "b*": -1, "C*": 1}, "sunlight_absorbed_by_an_opaque_piece_percent": 38, "daylight_through_a_10_nm_film_percent": 15, "width_of_hyperbolic_range_eV": 0.0, "absorption_of_a_small_sphere_in_water_um2_per_um3": {"400 to 700 nm": 10, "700 to 1350 nm": 4.0}, "mean_interband_ε2_from_800_to_2500_nm": 40}, "structure": {"cell": {"a": 6.084, "c": 9.511}, "sites": [["Dy", "2a", 0, 0, 0], ["Dy", "2c", "1/3", "2/3", 0.25], ["Al", "6g", 0.5, 0, 0], ["Al", "6h", 0.8167, 0.6334, 0.25]], "relaxed_in": "r²SCAN", "starting_structure": "a calculated one from the Materials Project"}, "ground_state": {"method": "r²SCAN", "program": "our DFT code", "energy_above_hull_meV_per_atom": 6, "magnetic_order_without_4f_moments": "none"}, "notes_on_the_results": {"notes": ["The free electrons' plasma energy is 4.48 eV (4.3 across c and 4.9 along c). The plasmon is given for light polarised along c, where the crystal conducts best. That polarisation's ε₁ first rises through zero at 1.02 eV, but with an ε₂ of 33 that is too damped to count as a plasmon. The lowest zero that is sharp, or has little loss, is the plasmon at 15.13 eV.", "Up to 8 eV, the mean ε₂ of the transitions between bands has a local peak of 49 at 0.5 eV. For light polarised along c, the ε₂ of the transitions between bands is already over 1 at 0.3 eV, the lowest energy that is looked at, so no onset is given. A clear window, in which it stays under 1 just above the plasmon, is looked for only where the plasmon lies under 5 eV.", "At 633 nm, depending on the polarisation, it reflects 61% across c and 57% along c, a contrast of 4 points.", "The absorption of a small sphere of it in water has no strong, clear peak between 0.5 and 5 eV, but rises to 61 μm² per μm³ by 5 eV. The sphere's plasmon needs ε₁ near −3.5 and a small ε₂.", "From 0.63 eV to 1.01 eV, ε₁ is negative for one polarisation and positive for another, and that is the widest of several such stretches. But to count as hyperbolic it has to be larger in size than ε₂ in both, and no such range is 0.05 eV wide. Within that stretch it comes nearest at 0.93 eV, where ε is 11 + 46i across c and −9.8 + 30i along c.", "The remaining notes are on the crystal's structure and ground state.", "The crystal lies 6 meV per atom above another structure of this formula, one from the Materials Project in space group P6_3/mmc too but with its atoms arranged differently."]}, "run_times": {"this_property": ["Our DFT code, r²SCAN single point with independent-particle optics (16 atoms, 245 k-points, 109 empty bands): 24 min on 4 vCPUs (AMD EPYC)."]}}